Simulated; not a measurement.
{"formula": "C10H10ClFN2OS", "space_group": "P-1", "property": "effective masses", "method": {"name": "r²SCAN+rVV10 without spin–orbit coupling or phonons, as the bare bands' conductivity masses, averaged over each edge's carriers at 300 K", "program": "The DFT code and BoltzTraP2 26.3.1"}, "notes": ["A carrier's mass is the harmonic mean over directions.", "The distance to the next band is the least at one k-point, among the states within 0.1 eV of the edge.", "A density-of-states mass gives the effective density of states at 300 K, and can lie under the conductivity mass where a band isn't parabolic.", "Values are capped at 50 mₑ. A heavier mass is only rough, and the interpolation's noise can make it far too light.", "Coordinates of k are in the reciprocal axes of the conventional cell.", "The remaining notes are on the crystal's structure and ground state.", "In a crystal of molecules, the gap in r²SCAN+rVV10 was typically 35 to 45% narrower than by G₀W₀ in our tests."], "caution": "Some of these results are doubtful; see the notes after them.", "values": {"electron_mass_mₑ": 8.7, "electron_masses_by_direction_mₑ": {"along b": 3.6, "at 2° from a": 18, "normal to the ab plane": "over 50"}, "electron_density_of_states_mass_mₑ": 11, "effective_density_of_conduction_states_at_300_K_per_cm3": 8.8e+20, "conduction_bottom_at": "near k = (0.33, 0.33, −0.44)", "distance_to_the_next_conduction_band_eV": 0.13, "hole_mass_mₑ": 28, "hole_masses_by_direction_mₑ": {"at 2° from a": 13, "at 3° from [01−1]": 41, "at 18° from [011]": "over 50"}, "hole_density_of_states_mass_mₑ": 15, "effective_density_of_valence_states_at_300_K_per_cm3": 1.5e+21, "valence_top_at": "near k = (0.28, 0.1, −0.1)", "distance_to_the_next_valence_band_eV": 0.0}, "structure": {"cell": {"a": 5.237, "b": 8.733, "c": 11.843, "alpha": 99.83, "beta": 93.37, "gamma": 92.35}, "sites": [["C", "2i", 0.0011, 0.2674, 0.3692], ["C", "2i", 0.0599, 0.8342, 0.7327], ["C", "2i", 0.0973, 0.1692, 0.1777], ["C", "2i", 0.212, 0.3708, 0.3839], ["C", "2i", 0.2378, 0.8053, 0.2402], ["C", "2i", 0.3123, 0.2726, 0.1894], ["C", "2i", 0.3546, 0.645, 0.9342], ["C", "2i", 0.3664, 0.8054, 0.1297], ["C", "2i", 0.3663, 0.9131, 0.3423], ["C", "2i", 0.3696, 0.3735, 0.2938], ["H", "2i", 0.0517, 0.0908, 0.0968], ["H", "2i", 0.0405, 0.84, 0.2272], ["H", "2i", 0.1166, 0.6221, 0.0607], ["H", "2i", 0.2258, 0.9144, 0.7429], ["H", "2i", 0.221, 0.6862, 0.2574], ["H", "2i", 0.254, 0.448, 0.4652], ["H", "2i", 0.2469, 0.924, 0.4148], ["H", "2i", 0.4148, 0.0281, 0.3238], ["H", "2i", 0.4035, 0.1718, 0.0273], ["H", "2i", 0.4645, 0.5466, 0.6956], ["O", "2i", 0.4574, 0.1018, 0.881], ["N", "2i", 0.2623, 0.6937, 0.0414], ["N", "2i", 0.4569, 0.2625, 0.0927], ["S", "2i", 0.2241, 0.4807, 0.8546], ["Cl", "2i", 0.338, 0.1622, 0.6097], ["F", "2i", 0.1509, 0.7349, 0.5427]], "relaxed_in": "r²SCAN+rVV10", "starting_structure": "a measured one from the Crystallography Open Database"}, "ground_state": {"method": "r²SCAN+rVV10", "program": "dft", "energy_above_hull_meV_per_atom": 263, "magnetic_order": "none"}, "notes_on_the_results": {"notes": ["Electrons, whose edge lies at a point near k = (0.33, 0.33, −0.44): 3.58 mₑ along b, 17.8 at 2° from a and 110 normal to the ab plane, with a harmonic mean of 8.70. Their density-of-states mass, with all bands and valleys, is 10.7 mₑ. At the edge's own wavevector, the next band lies 0.38 eV higher. Among the states within 0.1 eV of the edge, that vertical distance falls to about 0.13 eV.", "Holes, whose edge lies at a point near k = (0.28, 0.1, −0.1): 13.0 mₑ at 2° from a, 40.8 at 3° from [01−1] and 150 at 18° from [011], with a harmonic mean of 27.7. Their density-of-states mass, with all bands and valleys, is 15.2 mₑ. At the edge's own wavevector, the next band lies 0.22 eV lower. Among the states within 0.1 eV of the edge, that vertical distance falls to zero.", "HSE06 puts the conduction bottom at zone-boundary point k = (0.5, −0.5, 0.5), so the electrons' masses may differ from these.", "The remaining notes are on the crystal's structure and ground state.", "Its volume ends 7% smaller than in the measured structure from which it began. The calculation leaves out thermal and zero-point expansion."], "on_the_method": {"known_error": "We have no test on crystals of molecules or on bands as narrow as its electrons' and holes', whose masses depend strongly on the functional, and whose real carriers often hop as small polarons."}}, "run_times": {"this_property": ["r²SCAN+rVV10 single point with band energies, 6 runs (52 atoms, 20 k-points): from 6 s (bands at 2 k-points) to 48 s (bands at 320 k-points) on 16 vCPUs, summing to 2.6 min.", "BoltzTraP2, band interpolation and Boltzmann transport (52 atoms, 6 bands, 356 irreducible k-points): 4 s on 4 vCPUs (AMD EPYC).", "Together these used 42 vCPU-minutes."]}}